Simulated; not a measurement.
{"series": "Permittivity and gap: perovskite BaZrO₃ with 1 Y for Zr in 8 formula units, made neutral, in the lowest arrangement found, stress-free", "what_changes": "what makes it neutral", "about": "These values are gathered from the members' own records, and the series may have further members that aren't given here. A pair of members is compared in the methods that have both. The methods disagree on it if two put it in opposite orders, each by more than any stated margin, and it's otherwise too close to tell if one is within that margin. Signs are counted likewise. A percentage is null where the mean size is within the margin. Agreement between methods doesn't show that they're right.", "quantities": [{"quantity": "1000 over the mean static permittivity", "methods_and_checks": ["DFT in VASP at 0 K, in small ordered cells, from structures that the learned potential PET-MAD proposed. Each functional has its own relaxations. A ferroelectric cell's permittivity is that of one frozen domain. So a dopant or strain that makes it more polar can lower it here, and yet raise it at room temperature, by bringing the Curie point nearer. No such permittivity has a check against measurements. Of the checks against measurements that bear on such cells, r²SCAN+rVV10 passed 2 and missed 1, as the members' records say. It missed the check of changes with doping and alloying. A doped cell is one arrangement in one shape of cell, either of which can decide the sign of a change."], "members": [{"member": "1 F for O", "note": "By formal charges, its ions' shifts give a polarisation in µC/cm² of 1 in r²SCAN+rVV10, 1.3 in PBEsol and 1.3 in the LDA. Its own record lists a doubt.", "r²SCAN+rVV10": 23.0, "PBEsol": 20.2, "LDA": 23.1}, {"member": "1 Nb for Zr", "note": "As the cell repeats, its added Nb and Y atoms form endless rows of sites under 4 Å apart.", "r²SCAN+rVV10": 10.6, "PBEsol": 8.7, "LDA": 14.1}, {"member": "1 Ta for Zr", "note": "As the cell repeats, its added Ta and Y atoms form endless rows of sites under 4 Å apart.", "r²SCAN+rVV10": 17.5, "PBEsol": 14.7, "LDA": 17.9}, {"member": "1 interstitial H", "note": "By formal charges, its ions' shifts give a polarisation in µC/cm² of 2.1 in r²SCAN+rVV10, 2.4 in PBEsol and 2.7 in the LDA. Its own record lists a doubt.", "r²SCAN+rVV10": 22.4, "PBEsol": 19.5, "LDA": 22.2}], "agreement": {"margin": 0.4, "all methods": {"on_each_member's_sign": {"agree": 4, "disagree": 0}, "on_each_pair's_order": {"agree": 6, "disagree": 0}}, "PBEsol against r²SCAN+rVV10": {"on_each_member's_sign": {"agree": 4, "disagree": 0}, "on_each_pair's_order": {"agree": 6, "disagree": 0}, "mean_difference": -2.6, "mean_absolute_difference_as_percent_of_the_mean_size": 14.1, "mean_absolute_difference_in_changes_between_members_as_percent_of_their_mean_size": 7.1}, "LDA against r²SCAN+rVV10": {"on_each_member's_sign": {"agree": 4, "disagree": 0}, "on_each_pair's_order": {"agree": 6, "disagree": 0}, "mean_difference": 0.95, "mean_absolute_difference_as_percent_of_the_mean_size": 5.7, "mean_absolute_difference_in_changes_between_members_as_percent_of_their_mean_size": 27.1}}}, {"quantity": "the permittivity between fields of ±1 MV/cm along the most polarisable axis", "methods_and_checks": ["DFT in VASP at 0 K, in small ordered cells, from structures that the learned potential PET-MAD proposed. Each functional has its own relaxations. For such cells it has no check against measurements. A doped cell is one arrangement in one shape of cell, either of which can decide the sign of a change."], "members": [{"member": "1 F for O", "note": "Its own record lists a doubt.", "r²SCAN+rVV10": 46.8, "PBEsol": 53.8, "LDA": 47.3}, {"member": "1 Nb for Zr", "note": "As the cell repeats, its added Nb and Y atoms form endless rows of sites under 4 Å apart.", "r²SCAN+rVV10": 79.6, "PBEsol": 92.0, "LDA": 73.4}, {"member": "1 Ta for Zr", "note": "As the cell repeats, its added Ta and Y atoms form endless rows of sites under 4 Å apart.", "r²SCAN+rVV10": 60.9, "PBEsol": 71.5, "LDA": 60.1}, {"member": "1 interstitial H", "note": "Its own record lists a doubt.", "r²SCAN+rVV10": 51.9, "PBEsol": 61.0, "LDA": 52.7}], "agreement": {"margin": 2.2, "all methods": {"on_each_member's_sign": {"agree": 4, "disagree": 0}, "on_each_pair's_order": {"agree": 6, "disagree": 0}}, "PBEsol against r²SCAN+rVV10": {"on_each_member's_sign": {"agree": 4, "disagree": 0}, "on_each_pair's_order": {"agree": 6, "disagree": 0}, "mean_difference": 9.78, "mean_absolute_difference_as_percent_of_the_mean_size": 16.3, "mean_absolute_difference_in_changes_between_members_as_percent_of_their_mean_size": 16.5}, "LDA against r²SCAN+rVV10": {"on_each_member's_sign": {"agree": 4, "disagree": 0}, "on_each_pair's_order": {"agree": 6, "disagree": 0}, "mean_difference": -1.42, "mean_absolute_difference_as_percent_of_the_mean_size": 3.5, "mean_absolute_difference_in_changes_between_members_as_percent_of_their_mean_size": 20.8}}}, {"quantity": "the gap, in eV", "methods_and_checks": ["DFT in VASP at 0 K, in small ordered cells, from structures that the learned potential PET-MAD proposed. Each functional has its own relaxations, but for the hybrids and any G₀W₀, which are on the r²SCAN+rVV10 structures. Of the checks against measurements that bear on such cells, HSE06 passed 1 and missed none, as the members' records say. A doped cell is one arrangement in one shape of cell, either of which can decide the sign of a change."], "members": [{"member": "1 F for O", "note": "Its own record lists a doubt.", "r²SCAN+rVV10": 3.71, "PBEsol": 3.19, "LDA": 3.19, "HSE06": 4.73, "dielectric-dependent hybrid": 5.11}, {"member": "1 Nb for Zr", "note": "As the cell repeats, its added Nb and Y atoms form endless rows of sites under 4 Å apart.", "r²SCAN+rVV10": 3.06, "PBEsol": 2.6, "LDA": 2.57, "HSE06": 4.1, "dielectric-dependent hybrid": 4.42}, {"member": "1 Ta for Zr", "note": "As the cell repeats, its added Ta and Y atoms form endless rows of sites under 4 Å apart.", "r²SCAN+rVV10": 3.37, "PBEsol": 2.85, "LDA": 2.81, "HSE06": 4.41, "dielectric-dependent hybrid": 4.75}, {"member": "1 interstitial H", "note": "Its own record lists a doubt.", "r²SCAN+rVV10": 3.7, "PBEsol": 3.18, "LDA": 3.16, "HSE06": 4.73, "dielectric-dependent hybrid": 5.09}], "agreement": {"margin": 0.02, "all methods": {"on_each_member's_sign": {"agree": 4, "disagree": 0}, "on_each_pair's_order": {"agree": 5, "disagree": 0, "too_close_to_tell": 1}}, "PBEsol against r²SCAN+rVV10": {"on_each_member's_sign": {"agree": 4, "disagree": 0}, "on_each_pair's_order": {"agree": 5, "disagree": 0, "too_close_to_tell": 1}, "mean_difference": -0.505, "mean_absolute_difference_as_percent_of_the_mean_size": 14.6, "mean_absolute_difference_in_changes_between_members_as_percent_of_their_mean_size": 7.9}, "LDA against r²SCAN+rVV10": {"on_each_member's_sign": {"agree": 4, "disagree": 0}, "on_each_pair's_order": {"agree": 5, "disagree": 0, "too_close_to_tell": 1}, "mean_difference": -0.528, "mean_absolute_difference_as_percent_of_the_mean_size": 15.2, "mean_absolute_difference_in_changes_between_members_as_percent_of_their_mean_size": 10.1}, "HSE06 against r²SCAN+rVV10": {"on_each_member's_sign": {"agree": 4, "disagree": 0}, "on_each_pair's_order": {"agree": 5, "disagree": 0, "too_close_to_tell": 1}, "mean_difference": 1.03, "mean_absolute_difference_as_percent_of_the_mean_size": 29.8, "mean_absolute_difference_in_changes_between_members_as_percent_of_their_mean_size": 3.1}, "dielectric-dependent hybrid against r²SCAN+rVV10": {"on_each_member's_sign": {"agree": 4, "disagree": 0}, "on_each_pair's_order": {"agree": 5, "disagree": 0, "too_close_to_tell": 1}, "mean_difference": 1.38, "mean_absolute_difference_as_percent_of_the_mean_size": 40.0, "mean_absolute_difference_in_changes_between_members_as_percent_of_their_mean_size": 5.7}}}]}